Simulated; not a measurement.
{"formula": "NaAgIrCl6", "space_group": "P-31c", "property": "magnetic ground state among collinear orders", "method": {"name": "r²SCAN", "program": "The DFT code, and the DFT code for spin–orbit coupling, in r²SCAN's locally collinear form", "known_error": "On oxides and halides that come out as metals without a U in our tests, it told rightly whether a magnet has a net moment or is an antiferromagnet in 25 of 44, and gave moments to 32 of 38 that have no magnetic order. Its competing phases and elements may have used any of our builds. Put on one zero, their energies agreed within 0.13 meV per atom in nine of ten, but about one magnetic run in fifty ended in another state."}, "notes": ["The moments are spins alone, and a site's is that within a sphere whose radius is about 0.4 of its atom's shortest bond. That holds only a third to three quarters of a 4d or 5d ion's spin.", "The values with spin–orbit coupling rest on a further run, with no atom moved and the spins started along c. All the others leave it out.", "The ground state's two gaps alone don't show whether spin–orbit coupling has inverted the bands.", "Without a U, r²SCAN can turn an insulating oxide or halide with moments into a metal.", "The magnetic orders were compared without spin–orbit coupling, which is strong on Ir, and can change which is lowest.", "r²SCAN can give a metal moments that are too large, or that the real one lacks, and can choose the wrong order."], "caution": "Some of these results are doubtful; see the notes after them.", "structure": {"cell": {"a": 6.536, "c": 11.193}, "sites": [["Na", "2c", "1/3", "2/3", 0.25], ["Ag", "2b", 0, 0, 0], ["Ir", "2d", "2/3", "1/3", 0.25], ["Cl", "12i", 0.0428, 0.3758, 0.628]], "relaxed_in": "r²SCAN", "starting_structure": "a calculated one from the Alexandria database"}, "values": {"magnetic_order": "ferromagnetic", "kind_of_order_is_decided_in_this_method": true, "net_moment_μB_per_formula_unit": 1.0, "magnetisation_T": 0.056, "site_moments_μB": {"Ag": 0.08, "Ir": 0.44, "Cl": 0.05}, "spin_polarisation_at_fermi_level_percent": -97, "whole_band_gap_of_the_insulating_spin_eV": 2.15, "with_spin_orbit": {"sizes_of_spin_moments_μB": {"Ir": 0.1}, "net_spin_moment_μB_per_formula_unit": 0.25}, "without_it_on_the_same_k_points": {"sizes_of_spin_moments_μB": {"Ir": 0.45}, "net_spin_moment_μB_per_formula_unit": 1.0}, "list_of_orders": [{"order": "parallel spins", "energy_meV_per_magnetic_atom": 0}, {"order": "spins opposed in none of the Ir–Ir pairs at 6.54 Å and half at 6.75 Å", "energy_meV_per_magnetic_atom": 15.4}, {"order": "spins opposed in 2/3 of the Ir–Ir pairs at 6.54 Å and 1/3 at 6.75 Å", "energy_meV_per_magnetic_atom": 28}, {"order": "spins opposed in none of the Ir–Ir pairs at 6.54 Å and all at 6.75 Å (0.3 μB on Ir)", "energy_meV_per_magnetic_atom": 31}]}, "ground_state": {"method": "r²SCAN", "program": "The DFT code, and the DFT code for spin–orbit coupling, in r²SCAN's locally collinear form", "energy_above_hull_meV_per_atom": 34}, "notes_on_the_results": {"notes": ["By their coarse meshes of k-points, the list's energies can be several meV off.", "The polarisation is averaged over about 0.1 eV, and is negative since it favours the minority spin.", "This is the lowest state found from 12 collinear starts. The list's distances and energies, per Ir, are from rougher runs with fewer k-points, on the structure relaxed from parallel spins. With the full k-points, and relaxed only where that promised a gain, the best other state lies 18.1 meV per Ir higher. The list leaves out further states, from +32 up.", "The Ir ions lie on a symmetry axis and, by a rough count from the net moment, may have their d level partly filled. Uniform strains that split it led to no clearly lower state, but no run started from a Jahn–Teller distortion that alternates from ion to ion. So r²SCAN could have missed a gap that needs such a distortion, or an order of the orbitals or charges.", "It is a half-metal, with its gap in the majority spin.", "The run with the coupling has a gap of 0.23 eV, and the ground state has none without it, where one under 0.05 eV counts as none.", "With spin–orbit coupling, Ir's spin density can point many ways within each atom, and r²SCAN has no unique form for that. The run with it takes the locally collinear form, which follows the spin's direction at each point. The gap and Ir's spin can depend strongly on that choice, and on the code. The projected form, which is the DFT code's default and takes only the spin along one axis, tends to give narrower gaps, and the multicollinear form wider ones. None is known to be the most accurate.", "The integral of the spin density's size, whatever its direction, is 1.03 μB per formula unit with the coupling and 1.05 without it."]}}